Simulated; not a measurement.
{"property": "how strain changes a hop's barrier", "host": "zinc-blende InP", "formula": "InP", "defect": "an interstitial Sn", "symbol": "Sn_i", "method": "Plane-wave PAW DFT, in a supercell of 256 sites with one k-point away from Γ, Gaussian smearing of 0.01 eV and no symmetry, at 0 K and without vibrations, dispersion or spin–orbit coupling. The starts are the lowest form and the highest saddle of the lowest path for long-range travel that a search with elastic bands had found in r²SCAN, without strain and with an older build. r²SCAN relaxed the atoms to 0.005 eV/Å without strain, and to 0.01 at each strain of the series. The saddle, to twice those forces, came from a minimum-mode search that tested its curvature and order once but not its ends, and was mostly followed by relaxations across that mode and our own Newton steps along it. HSE06 and PBEsol each moved the atoms again, without strain. Each method has its own lattice and elastic constants, and its cutoff's middle is 450 eV in r²SCAN, 390 eV in HSE06 and 390 eV in PBEsol. Each relaxed cell was searched for lower electronic states. A strained one starts from the unstrained structure and magnetic order, so another form may come lower under strain. Dipoles come from the stress less the perfect supercell's, averaged over the defect's own symmetry.", "known_error": "This kind missed its check against measurements. The main methods missed five measured migration volumes, all small, by 93% of their mean size on average. Only one was in a host with a gap, germanium, where r²SCAN has the right sign but over twice the size. No saddle's anisotropy was checked. A migration volume can depend on the supercell's size, mostly in oxides and Ge. In r²SCAN a larger supercell changed 13 of 77 migration volumes by over 10% and 0.5 Å³, with a median of 19% among those. Ten of them were among the 32 in oxides, and two among the five in Ge.", "definitions": "Strain and stress are positive in tension. The conventional cell's a lies along x and its b in the plane of x and y, and tensors are listed as xx, yy, zz, yz, xz and xy. The elastic dipole is minus the formation energy's slope in the strain, with the atoms' chemical potentials fixed. The relaxation volume is that energy's slope in the pressure, where 1 Å³ is 6.24 meV/GPa. It's the crystal's change of volume at a fixed number of sites. An atom's listed neighbours are only its nearest, and may leave out bonds that are over about a tenth longer. The barrier is the saddle's energy over the lowest form's, which needn't lie beside it, and leaves out the defect's formation. The migration dipole is the saddle's less the mean over the lowest form's orientations, and a positive migration volume means that pressure raises the barrier. Under biaxial strain the crystal is a film on the named plane with a free face, and under uniaxial stress a bar along the named direction with free sides, both by linear elasticity. Slopes are for the printed orientation under each equivalent plane or direction. The series takes at each sign the one that lowers the energy most, as if the defect could turn, and does so for the form and the saddle separately, so it gives the easiest copy of this hop, which needn't be enough for long-range travel. The barrier's slopes hold only while a strain splits the lowest form's orientations by less than kT.", "notes": ["In its lowest form the added Sn has taken a site of P, and the lattice nearby has made room for the P that it ousted.", "Another saddle on the path lay within 0.15 eV of this one, and could become the highest under strain.", "This charge needn't be the stable one at a given Fermi level."], "host_crystal": {"space_group": "F-43m", "a_b_c_Å": {"r²SCAN": [5.907, 5.907, 5.907], "HSE06": [5.902, 5.902, 5.902], "PBEsol": [5.878, 5.878, 5.878]}, "volume_per_atom_Å3": {"r²SCAN": 25.76, "HSE06": 25.7, "PBEsol": 25.39}, "bulk_modulus_GPa": {"r²SCAN": 68, "HSE06": 69, "PBEsol": 67}, "elastic_constants_in_r²SCAN_GPa": {"C11": 98, "C12": 53, "C44": 46}, "band_gap_eV": {"r²SCAN": 1.03, "HSE06": 1.36, "PBEsol": 0.57}, "gap_under_pressure_meV_per_GPa": {"r²SCAN": 85.5, "HSE06": 88.5, "PBEsol": 80.2}}, "lowest_form": {"charge": 0, "net_spin_μB": 0, "structure_in_r²SCAN": {"point_group_within_0.04_Å": "1", "in_words": "One Sn has 1 P at 2.59 Å and 3 In at 2.71 to 2.81 Å, and lies 0.23 Å from a site of P, which in the perfect crystal has 4 neighbours at a mean 2.56 Å. One P lies between the sites, with 1 P at 2.17 Å, 1 In at 2.43 Å and 1 Sn at 2.59 Å. One In has 3 P at 2.43 to 2.49 Å, and lies 1.00 Å from a site of In, which in the perfect crystal has 4 neighbours at a mean 2.56 Å. The host's other largest moves are P by 0.52 Å, P by 0.45 Å, In by 0.35 Å and P by 0.33 Å.", "nearest_atoms_Å": ["Sn 1.00 -0.73 1.20", "P 0.58 0.28 -1.15", "In -1.58 0.45 -0.05", "P 1.27 2.23 -1.78", "P -2.33 2.20 1.49", "P -2.52 -1.15 -1.71", "In 2.48 0.78 2.90", "In 2.52 -2.49 -0.22", "In -0.79 -2.29 2.69", "In -3.83 -2.57 -0.10"]}, "Bader_charges_and_volumes_in_r²SCAN": "Sn -0.11 e and 32.1 Å³; P -0.59 e and 24.1 Å³; In +0.79 e and 23.0 Å³; the perfect host's In +0.98 e and 21.6 Å³; the perfect host's P -0.98 e and 30.0 Å³", "elastic_dipole_eV": {"r²SCAN": [20.5, 12.7, 12.5, 3.2, -4.2, 4.0], "HSE06": [20.8, 12.6, 12.5, 3.2, -4.2, 4.0], "PBEsol": [18.8, 11.6, 11.5, 2.7, -4.1, 3.7]}, "relaxation_volume_Å3": {"r²SCAN": 35.8, "HSE06": 35.4, "PBEsol": 33.4}}, "saddle": {"charge": 0, "net_spin_μB": 0, "structure_in_r²SCAN": {"point_group_within_0.04_Å": "mm2", "in_words": "One Sn has 1 P at 2.40 Å and 2 In at 2.73 Å, and lies 0.26 Å from a site of P, which in the perfect crystal has 4 neighbours at a mean 2.56 Å. One P lies between the sites, with 1 Sn at 2.40 Å and 2 In at 2.57 Å. The host's other largest moves are In by 0.55 Å, In by 0.55 Å, In by 0.32 Å and In by 0.31 Å.", "nearest_atoms_Å": ["P 0.00 0.00 -1.20", "Sn 0.00 0.00 1.20", "In 1.80 -1.80 -0.84", "In -1.80 1.80 -0.84", "In -1.68 -1.69 2.53", "In 1.69 1.68 2.53"]}, "Bader_charges_and_volumes_in_r²SCAN": "Sn +0.16 e and 32.1 Å³; P -0.93 e and 24.7 Å³", "elastic_dipole_eV": {"r²SCAN": [16.3, 16.3, 13.3, 0.0, 0.0, -2.0], "HSE06": [16.2, 16.2, 13.3, 0.0, 0.0, -1.9], "PBEsol": [15.1, 15.1, 12.1, 0.0, 0.0, -2.0]}, "relaxation_volume_Å3": {"r²SCAN": 35.9, "HSE06": 35.3, "PBEsol": 33.9}}, "hop": {"largest_moves_between_its_ends": "P by (0.6, -2.3, 0.0) Å, In by (0.8, 0.3, 0.2) Å and In by (0.8, 0.3, -0.2) Å", "barrier_eV": {"r²SCAN": 0.84, "HSE06": 0.86, "PBEsol": 0.73}, "migration_dipole_eV": {"r²SCAN": [1.1, 1.1, -2.0, 0.0, 0.0, -2.0], "HSE06": [0.9, 0.9, -2.0, 0.0, 0.0, -1.9], "PBEsol": [1.2, 1.2, -1.8, 0.0, 0.0, -2.0]}, "migration_volume_Å3": {"r²SCAN": 0.1, "HSE06": -0.1, "PBEsol": 0.4}, "slopes_of_the_barrier": {"meV_per_%_of_biaxial_strain": {"(0 0 1)": {"r²SCAN": -43, "HSE06": -40, "PBEsol": -44}, "(0 1 0), (1 0 0)": {"r²SCAN": 21, "HSE06": 21, "PBEsol": 19}}, "meV_per_%_of_strain_under_uniaxial_stress": {"[1 1 0]": {"r²SCAN": -1, "HSE06": -1, "PBEsol": -1}, "[1 -1 0]": {"r²SCAN": -41, "HSE06": -38, "PBEsol": -42}, "[1 0 -1], [0 1 1], [0 1 -1], [1 0 1]": {"r²SCAN": 10, "HSE06": 10, "PBEsol": 10}}}, "classical_rates_with_an_assumed_prefactor_of_1e13_per_s": {"at_400_°C": {"log10_of_hops_per_s": {"r²SCAN": 6.7, "HSE06": 6.6, "PBEsol": 7.6}, "factor_at_1_GPa_of_pressure": {"r²SCAN": 0.99, "HSE06": 1.0, "PBEsol": 0.95}, "range_of_the_methods_in_decades": 1.0}}}, "agreement_of_the_methods": "Each of the defect's volumes and slopes has 3 methods. Of the 6 that aren't close to zero, they agree on every sign, and their range is a median 6% of the largest size.", "series_in_r²SCAN": {"hydrostatic_pressure": {"volume_change_%": [-1.5, 0.0, 1.5], "pressure_GPa": [1.06, 0.0, -0.99], "lowest_form": {"change_in_formation_energy_meV": [231, 0, -227], "mean_distance_from_Sn_to_its_1_nearest_P_Å": [2.575, 2.586, 2.596]}, "saddle": {"change_in_formation_energy_meV": [233, 0, -226], "mean_distance_from_Sn_to_its_1_nearest_P_Å": [2.395, 2.399, 2.403]}, "barrier_eV": [0.839, 0.837, 0.838]}, "biaxial_strain_on_(0 0 1)_unless_another_is_named": {"strain_%": [-2.0, -1.0, 0.0, 1.0, 2.0], "stress_GPa": [-1.98, -0.96, 0.0, 0.9, 1.75], "volume_change_per_unit_strain": 0.91, "lowest_form": {"plane": ["(1 0 0)", "(1 0 0)", null, "(0 0 1)", "(0 0 1)"], "change_in_formation_energy_meV": [44, 25, 0, -196, -391], "mean_distance_from_Sn_to_its_1_nearest_P_Å": [2.559, 2.571, 2.586, 2.587, 2.588]}, "saddle": {"plane": ["(0 1 0)", "(0 1 0)", null, "(0 0 1)", "(0 0 1)"], "change_in_formation_energy_meV": [190, 106, 0, -182, -366], "mean_distance_from_Sn_to_its_1_nearest_P_Å": [2.401, 2.399, 2.399, 2.404, 2.409]}, "barrier_eV": [0.984, 0.918, 0.837, 0.851, 0.862]}, "uniaxial_stress_along_[1 1 0]_unless_another_is_named": {"strain_%": [-1.0, 0.0, 1.0], "stress_GPa": [-0.94, 0.0, 0.91], "volume_change_per_unit_strain": 0.45, "lowest_form": {"direction": ["[0 1 -1]", null, "[1 1 0]"], "change_in_formation_energy_meV": [-20, 0, -138], "mean_distance_from_Sn_to_its_1_nearest_P_Å": [2.576, 2.586, 2.59]}, "saddle": {"direction": ["[1 0 -1]", null, "[1 -1 0]"], "change_in_formation_energy_meV": [54, 0, -112], "mean_distance_from_Sn_to_its_1_nearest_P_Å": [2.399, 2.399, 2.401]}, "barrier_eV": [0.911, 0.837, 0.863]}}, "run_times": ["r²SCAN relaxation and search for lower states of the perfect supercell, in the DFT code (256 atoms): 167 s on 32 vCPUs (AMD EPYC).", "r²SCAN relaxation and search for lower states, in the DFT code (257 atoms): 412 s on 32 vCPUs (AMD EPYC 9755).", "r²SCAN relaxations and searches for lower states under strain of the perfect supercell, in the DFT code, 8 runs (256 atoms): 262 to 556 s each on 32 vCPUs (AMD EPYC).", "r²SCAN relaxations and searches for lower states under strain, in the DFT code (257 atoms): 3,112 s on 32 vCPUs (AMD EPYC 9755).", "r²SCAN saddle search and search for lower states, in the DFT code (257 atoms): 1,647 s on 32 vCPUs (Intel Xeon 6975P-C).", "r²SCAN saddle searches and searches for lower states under strain, in the DFT code (257 atoms): 4,303 s on 32 vCPUs (Intel Xeon 6975P-C).", "HSE06 relaxation and search for lower states of the perfect supercell, in the DFT code (256 atoms): 72 s on one H200.", "HSE06 relaxation and search for lower states, in the DFT code (257 atoms): 87 s on one H100.", "HSE06 saddle search and search for lower states, in the DFT code (257 atoms): 78 s on one H100.", "PBEsol relaxation and search for lower states of the perfect supercell, in the DFT code (256 atoms): 129 s on 32 vCPUs (AMD EPYC).", "PBEsol relaxation and search for lower states, in the DFT code (257 atoms): 262 s on 32 vCPUs (AMD EPYC 9755).", "PBEsol saddle search and search for lower states, in the DFT code (257 atoms): 235 s on 32 vCPUs (AMD EPYC 9755)."]}